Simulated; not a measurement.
{"formula": "NaAgMg2Br6", "space_group": "C2/c", "property": "relaxed structure and formation energy", "method": {"name": "r²SCAN+rVV10", "program": "dft"}, "notes": ["A learned potential took the relaxation's first steps, and DFT finished it. No distortion of lower symmetry was looked for, except any that an order of spins or orbitals brings, so the crystal may be unstable against one.", "The hull is built from a list of measured and predicted phases of these elements, in the same method. Most of those were relaxed by a learned potential and then loosely by DFT, which in a few left the potential's cell as it was.", "In our tests the cohesive energies of 22 transition metals missed by 0.4 eV per atom on average, and a compound carries its elements' errors in proportion.", "A label such as Br1 counts that element's sites, in the structure's order.", "The formation energy is relative to bcc Na, fcc Ag, hcp Mg and solid Br₂.", "Our list of phases has no other structure of this formula, so none was compared.", "r²SCAN+rVV10 puts Cu's and Ag's filled d levels too high, so such a compound's gap is typically 1 to 2 eV too narrow, and can close."], "structure": {"cell": {"a": 13.511, "b": 12.313, "c": 7.137, "beta": 101.11}, "sites": [["Na", "4e", 0, 0.2418, 0.25], ["Ag", "4e", 0, 0.5993, 0.25], ["Mg", "8f", 0.1967, 0.0899, 0.7954], ["Br", "8f", 0.1165, 0.4197, 0.127], ["Br", "8f", 0.1309, 0.2546, 0.6204], ["Br", "8f", 0.1284, 0.0767, 0.1026]], "relaxed_in": "r²SCAN+rVV10", "before_relaxation": {"source": "a calculated one from the Alexandria database", "space_group": "C2/c", "cell": {"a": 13.857, "b": 12.833, "c": 7.274, "beta": 103.29}, "sites": [["Na", "4e", 0, 0.2395, 0.25], ["Ag", "4e", 0, 0.6072, 0.25], ["Mg", "8f", 0.2003, 0.0885, 0.8019], ["Br", "8f", 0.1136, 0.4183, 0.1243], ["Br", "8f", 0.1305, 0.2484, 0.6284], ["Br", "8f", 0.1334, 0.0719, 0.1015]]}}, "values": {"formation_energy_eV_per_atom": -1.397, "energy_above_hull_meV_per_atom": 77, "cohesive_energy_eV_per_atom": 3.08, "band_gap_eV": 3.17, "gap_is_direct": false, "least_direct_gap_eV": 3.22, "density_g_per_cm3": 3.76, "volume_Å3_per_atom": 29.12, "magnetic_order": "none", "dimensions_of_bonding": 3, "is_polar": false, "nearest_neighbours_Å": {"Mg–Br": 2.46, "Ag–Br": 2.8, "Na–Br": 2.89}, "neighbours": {"Na": "6 Br (2 at 2.89, 2 at 2.93 and 2 at 2.99 Å) [NaBr₆ octahedron, angles 83 to 94°]", "Ag": "6 Br (2 at 2.80, 2 at 2.85 and 2 at 2.94 Å) [AgBr₆ octahedron, angles 83 to 100°]", "Mg": "4 Br (1 at 2.46, 1 at 2.48 and 2 at 2.54 Å) [MgBr₄ tetrahedron, angles 105 to 114°]", "Br1": "1 Mg at 2.48 Å, 2 Ag at 2.85 and 2.94 Å and 1 Na at 2.93 Å", "Br2": "1 Mg at 2.46 Å, 1 Ag at 2.80 Å and 1 Na at 2.89 Å", "Br3": "2 Mg at 2.54 Å (111° apart) and 1 Na at 2.99 Å"}, "lowest_mixture_of_other_formulas": [{"formula": "MgBr2", "space_group": "P-3m1", "share_of_atoms": 0.6, "formation_energy_eV_per_atom": -1.71, "structure_is_from": "the Materials Project"}, {"formula": "AgBr", "space_group": "Fm-3m", "share_of_atoms": 0.2, "formation_energy_eV_per_atom": -0.436, "structure_is_from": "the Materials Project"}, {"formula": "NaBr", "space_group": "Fm-3m", "share_of_atoms": 0.2, "formation_energy_eV_per_atom": -1.8, "structure_is_from": "the Materials Project"}], "energy_above_that_mixture_meV_per_atom": 77}, "notes_on_the_results": {"notes": ["Through its 6 Br, Na shares edges with 3 Ag, and corners with 8 Mg. Through its 6 Br, Ag shares edges with 3 Na and 2 Ag, and corners with 6 Mg. Through its 4 Br, Mg shares corners with 4 Na, 3 Ag and 2 Mg (Mg–Br–Mg 111°).", "No moments survive from a start with parallel spins.", "The band gap is indirect, from the zone-boundary point k = (1, 0, 0) to Γ. The least direct gap lies at Γ. Here k is in the reciprocal axes of the conventional cell."], "on_the_method": {"known_error": "On compounds with a large volume per atom in our tests, it missed measured formation enthalpies by 0.06 eV per atom and volumes by 1.7% on average. Its competing phases and elements may have used any of our builds. Put on one zero, their energies agreed within 0.13 meV per atom in nine of ten, but about one magnetic run in fifty ended in another state."}}, "run_times": {"relaxation_and_ground_state": ["The learned potential PET-MAD, first guess at the structure, which DFT may not use (20 atoms): 10 s on 4 vCPUs (AMD EPYC).", "r²SCAN+rVV10 single point, 2 runs (20 atoms): 12 s (75 k-points) and 29 s (24 k-points, spin-polarised) on 16 vCPUs (Intel Xeon).", "r²SCAN+rVV10 relaxation (20 atoms, 24 k-points, 6 steps): 13 s on 16 vCPUs (Intel Xeon).", "r²SCAN+rVV10 single point with band energies, 2 runs (20 atoms, 24 k-points): 18 s (bands at 59 k-points) and 19 s (bands at 20 k-points) on 16 vCPUs (Intel Xeon).", "Together these used 25 vCPU-minutes."]}}